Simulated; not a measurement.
{"formula": "La2RuP", "space_group": "Amm2", "property": "optical response and colour of a metal", "method": {"name": "r²SCAN", "program": "dft", "known_error": "In our tests on 21 metals, its reflectance near 633 nm missed the measured one by 4 percentage points in the median, but by 19 to 28 in copper, TiN and AuAl₂, and in an earlier test by 38 in VN."}, "notes": ["The spectrum is that of independent particles, without local fields or spin–orbit coupling. The free electrons' damping isn't calculated, but taken as 0.1 eV. The transitions between bands are smeared by 0.1 eV, and their lifetimes, which would smooth peaks and dips, are left out.", "A reflectance is a flat surface's at normal incidence, and the colour is that of its mirror reflection in daylight. They and ε are means over polarisations. The film is free-standing and has that mean ε, and the sunlight is AM1.5G. The sphere is far smaller than the wavelength, and a value for a range is a mean over photon energy.", "r²SCAN misplaces the f levels of La, so the transitions from or to them are unreliable.", "The lowest plasmon is taken as the first energy at which ε₁ rises through zero with an ε₂ under 2, or under 5 if that zero is sharp. The strongest peak of energy loss can lie far higher. Over 8 eV ε₁ often grazes zero, so the plasmon can be many eV wide, and another zero could have counted. Its energy hasn't been tested against measurement."], "structure": {"cell": {"a": 4.186, "b": 4.235, "c": 10.844}, "sites": [["La", "2a", 0, 0, 0], ["La", "2b", 0.5, 0, 0.2736], ["Ru", "2a", 0, 0, 0.7022], ["P", "2b", 0.5, 0, 0.5718]], "relaxed_in": "r²SCAN", "starting_structure": "a calculated one from the Alexandria database"}, "values": {"unscreened_plasma_energy_of_free_electrons_eV": 2.87, "least_unscreened_plasma_energy_over_polarisations_eV": 1.82, "polarisation_of_plasmon_and_onset": "along b", "lowest_plasmon_eV": 12.39, "interband_onset_eV": null, "reflectance_percent": {"450 nm": 52, "550 nm": 54, "633 nm": 55, "650 nm": 55}, "permittivity_at_633_nm": {"ε1": 1.8, "ε2": 22}, "interband_ε2": {"0.5 eV": 43, "0.75 eV": 44, "1 eV": 33, "1.25 eV": 26, "1.5 eV": 26, "2 eV": 22, "3 eV": 11, "5 eV": 8.6}, "colour_CIELAB": {"L*": 79, "a*": -1, "b*": 2, "C*": 2}, "sunlight_absorbed_by_an_opaque_piece_percent": 44, "daylight_through_a_10_nm_film_percent": 22, "width_of_hyperbolic_range_eV": 0.0, "absorption_of_a_small_sphere_in_water_um2_per_um3": {"400 to 700 nm": 16, "700 to 1350 nm": 4.7}, "mean_interband_ε2_from_800_to_2500_nm": 34}, "ground_state": {"method": "r²SCAN", "program": "dft", "energy_above_hull_meV_per_atom": 118, "magnetic_order": "none"}, "notes_on_the_results": {"notes": ["The free electrons' plasma energy is 2.87 eV (2.7 along a, 3.8 along b and 1.8 along c). The plasmon is given for light polarised along b, where the crystal conducts best. That polarisation's ε₁ first rises through zero at 0.58 eV, but with an ε₂ of 56 that is too damped to count as a plasmon. The lowest zero that is sharp, or has little loss, is the plasmon at 12.39 eV.", "Up to 8 eV, the mean ε₂ of the transitions between bands has a local peak of 49 at 0.6 eV. For light polarised along b, the ε₂ of the transitions between bands is already over 1 at 0.3 eV, the lowest energy that is looked at, so no onset is given. A clear window, in which it stays under 1 just above the plasmon, is looked for only where the plasmon lies under 5 eV.", "At 633 nm, by axis, ε is −4.5 + 21i along a, 2.0 + 18i along b and 8.0 + 28i along c. Depending on the polarisation, it reflects 59% along a, 50% along b and 55% along c, a contrast of 9 points.", "The absorption of a small sphere of it in water has no strong, clear peak between 0.5 and 5 eV, but rises to 57 μm² per μm³ by 5 eV. The sphere's plasmon needs ε₁ near −3.5 and a small ε₂.", "From 0.65 eV to 2.34 eV, ε₁ is negative for one polarisation and positive for another, and that is the widest of several such stretches. But to count as hyperbolic it has to be larger in size than ε₂ in both, and no such range is 0.05 eV wide. Within that stretch it comes nearest at 1.24 eV, where ε is 0.35 + 32i along a, −7.3 + 26i along b and 22 + 21i along c."]}, "run_times": {"this_property": ["r²SCAN single point with independent-particle optics (4 atoms, 560 k-points, 140-point k-mesh for the optics, 79 bands, k·p interpolation between the k-points): 52 s on 4 vCPUs (AMD EPYC)."]}}